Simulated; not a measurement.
{"material": "amorphous Ge₁₆Ga₅Se₇₉", "family": "infrared chalcogenide glasses", "design": {"base": "Se", "second": "Ga", "second_percent": 5, "third": "Ge", "third_percent": 16, "fourth": null, "fourth_percent": 0}, "nominal_atomic_percent": {"Ga": 5.0, "Ge": 16.0, "Se": 79.0}, "method": "One cell of this glass, which learned potentials quenched from the melt and DFT then relaxed. One cell's values scatter about the glass's. The melts were cooled under a load, which was chosen to bring six trial glasses near their measured densities. So fast a quench leaves more disorder than a real glass has, and the composition may really crystallise or unmix. VASP then calculated the cells in r²SCAN+rVV10 at one k-point, without spin. A cell counts as relaxed if no force is over 0.15 eV/Å. A learned potential proposes how the ions follow a strain or a field, and directions in which it slides are pinned. That can leave one cell's modulus a fifth too high. The moduli are Voigt's averages, an upper bound. Neighbours are counted within 0.4 Å of the sum of their covalent radii but not across four-membered rings, and their means are over the atoms. The mean bond length averages each kind of bond's median. The formation energy is from the elements' crystals and molecules, whose runs had their own cutoff and k-meshes, with no correction. The electrons' responses are plain r²SCAN's. The spectrum is of independent electrons on a finer mesh, with the empty bands raised by HSE06's shift. Tauc's line is fitted where α is 100,000 to 400,000 per cm. The index is at 1550 nm, from that spectrum alone. The index leaves out the defects' absorption, below the Tauc gap or under 0.25 eV in r²SCAN. A nearly gapless cell's index can be a fifth from the others'.", "check_against_measurements": {"summary": "Against measurements on chalcogenide films and glasses, this method's mean error, and its root-mean-square error in a change, were: density 3% low and 4% (32 cases, and 1 with no value); Young's modulus 14% low and 20% (32 cases); index 7% high and 11% (18 cases); dielectric constant κ 4% high and 24% (8 cases, and 2 with no value); Tauc gap 22% low and 29% (27 cases). Over amorphous materials of all sorts, they were 1% high and 2% for 50 bond lengths, and 1% high and 13% for 53 coordination numbers. Between like materials the Tauc gap did no better than predicting no change. There were too few cases to judge dielectric constant κ. No formation energy or thermal conductivity was compared.", "properties": {"density": {"bar": "met", "least_change_taken_as_resolved": "10%"}, "Young's modulus": {"bar": "missed, with an error in a change of 20%, against a bar of 13% and 44% for predicting no change", "least_change_taken_as_resolved": "22%"}, "refractive index": {"bar": "missed, with an error in a change of 11%, against a bar of 3.5% and 22% for predicting no change", "least_change_taken_as_resolved": "13%"}, "mean bond length": {"bar": "missed, with an error in a change of 2.7% among films, against a bar of 2% and 22% for predicting no change", "least_change_taken_as_resolved": "4%"}, "mean coordination number": {"bar": "missed, with an error in a change of 13% (15% among films), against a bar of 10% and 69% for predicting no change", "least_change_taken_as_resolved": "17%"}}, "failed": {"Tauc gap, between like materials": "an error in a change of 29%, against a bar of 9% and 24% for predicting no change"}}, "atoms_in_the_cell": {"Ga": 4, "Ge": 16, "Se": 78}, "density_g_per_cm3": 4.26, "youngs_modulus_gpa": 13.555, "mean_coordination": 2.429, "mean_bond_length_angstrom": 2.379, "formation_energy_ev_per_atom": -0.129, "bulk_modulus_gpa": 11.244, "shear_modulus_gpa": 5.217, "failures": [], "structure_from_the_learned_potential": {"cubic_cell_side_angstrom": 14.375, "positions_angstrom": {"Ga": [[1.999, 10.478, 1.997], [12.236, 2.4, 11.412], [10.933, 0.202, 13.127], [10.73, 12.583, 1.905]], "Ge": [[12.992, 8.603, 11.916], [9.785, 8.176, 10.61], [5.512, 2.447, 1.128], [3.082, 10.347, 8.461], [5.49, 3.335, 7.272], [4.493, 5.891, 5.113], [6.906, 8.461, 12.426], [2.974, 12.974, 10.008], [2.779, 3.945, 2.72], [8.469, 10.513, 5.999], [13.999, 12.845, 0.046], [8.67, 14.037, 6.98], [13.396, 7.26, 0.2], [9.726, 1.55, 9.779], [8.588, 0.672, 1.365], [13.853, 12.497, 3.594]], "Se": [[0.529, 7.452, 12.738], [2.186, 8.069, 1.925], [7.162, 13.338, 2.2], [5.023, 11.606, 5.835], [11.873, 7.106, 10.451], [4.704, 4.627, 1.515], [4.216, 11.331, 1.526], [6.034, 4.086, 5.069], [13.413, 10.709, 10.766], [8.979, 5.075, 6.058], [10.464, 5.552, 1.205], [10.116, 1.498, 7.424], [8.765, 8.567, 3.084], [5.528, 7.999, 10.529], [4.192, 0.722, 2.154], [6.891, 0.383, 5.51], [7.369, 6.707, 3.018], [4.735, 11.373, 9.826], [2.099, 8.58, 9.677], [8.574, 11.634, 1.421], [1.394, 11.29, 4.169], [12.561, 5.822, 6.634], [1.66, 12.232, 8.177], [5.303, 1.871, 13.205], [7.118, 4.432, 8.664], [7.676, 2.768, 1.965], [10.146, 3.761, 4.534], [14.295, 1.102, 8.997], [9.947, 12.39, 5.873], [8.599, 0.43, 13.391], [4.597, 5.954, 11.112], [3.332, 3.094, 12.72], [4.469, 10.297, 13.841], [9.863, 10.444, 11.377], [7.933, 13.11, 9.056], [14.066, 3.195, 10.094], [0.558, 10.728, 0.092], [6.251, 4.282, 10.809], [12.179, 10.436, 8.826], [13.759, 2.951, 4.428], [11.413, 0.081, 10.659], [8.707, 6.968, 12.364], [10.6, 5.159, 7.788], [7.595, 9.936, 8.157], [12.08, 11.052, 3.11], [3.476, 0.924, 9.846], [1.586, 2.295, 14.023], [8.878, 7.953, 8.396], [2.217, 12.384, 12.151], [9.769, 8.678, 5.197], [11.325, 5.461, 3.397], [12.555, 1.835, 13.684], [12.358, 5.109, 14.307], [2.0, 1.318, 8.027], [5.351, 0.935, 7.209], [0.468, 1.026, 5.097], [5.662, 8.299, 0.037], [0.486, 14.025, 12.513], [7.615, 10.72, 12.07], [0.952, 3.959, 1.234], [3.363, 1.983, 3.93], [5.205, 7.526, 3.546], [3.4, 4.318, 7.857], [2.253, 5.378, 4.499], [13.783, 3.867, 6.681], [13.192, 13.767, 5.528], [0.455, 7.826, 8.119], [14.329, 7.546, 2.393], [13.774, 9.669, 7.227], [10.634, 0.517, 2.484], [3.844, 9.572, 6.366], [11.776, 8.867, 13.926], [11.661, 12.41, 13.947], [4.199, 6.502, 7.392], [6.647, 10.751, 4.451], [10.166, 3.546, 10.888], [14.324, 14.18, 1.945], [7.531, 0.767, 10.146]]}}, "structure_relaxed_by_dft": {"cubic_cell_side_angstrom": 14.363, "positions_angstrom": {"Ga": [[1.955, 10.452, 2.008], [12.169, 2.376, 11.367], [10.903, 0.162, 13.067], [10.701, 12.533, 1.837]], "Ge": [[13.044, 8.597, 11.842], [9.805, 8.09, 10.546], [5.594, 2.526, 1.082], [3.098, 10.406, 8.476], [5.465, 3.299, 7.249], [4.463, 5.891, 5.13], [6.996, 8.448, 12.474], [2.983, 13.058, 9.994], [2.787, 3.987, 2.693], [8.458, 10.419, 6.015], [13.972, 12.802, 0.029], [8.64, 13.948, 6.991], [13.409, 7.149, 0.11], [9.618, 1.526, 9.783], [8.605, 0.671, 1.378], [13.782, 12.49, 3.563]], "Se": [[0.59, 7.405, 12.672], [2.144, 8.022, 1.954], [7.132, 13.355, 2.309], [5.085, 11.612, 5.886], [11.938, 7.099, 10.361], [4.744, 4.678, 1.531], [4.233, 11.273, 1.562], [5.953, 4.02, 5.005], [13.454, 10.733, 10.771], [8.934, 5.02, 6.015], [10.567, 6.029, 1.378], [9.986, 1.499, 7.413], [8.819, 8.485, 3.116], [5.531, 8.151, 10.61], [4.294, 0.756, 2.111], [6.837, 0.263, 5.507], [7.322, 6.698, 3.052], [4.746, 11.438, 9.835], [2.108, 8.633, 9.693], [8.454, 11.61, 1.488], [1.352, 11.314, 4.169], [12.49, 5.811, 6.689], [1.697, 12.318, 8.137], [5.337, 1.93, 13.152], [7.169, 4.325, 8.599], [7.763, 2.805, 1.957], [10.177, 3.825, 4.467], [14.191, 1.116, 8.952], [9.944, 12.296, 5.898], [8.553, 0.296, 13.418], [4.661, 6.023, 11.033], [3.372, 3.192, 12.75], [4.571, 10.296, 13.855], [9.878, 10.401, 11.206], [7.938, 13.019, 9.07], [13.943, 3.226, 9.998], [0.545, 10.683, 0.077], [6.277, 4.333, 10.76], [12.201, 10.5, 8.839], [13.669, 2.962, 4.383], [11.34, 0.053, 10.596], [8.746, 6.893, 12.313], [10.539, 5.083, 7.8], [7.542, 9.861, 8.168], [12.031, 11.003, 3.073], [3.386, 1.051, 9.823], [1.64, 2.278, 14.029], [8.848, 7.878, 8.349], [2.244, 12.416, 12.129], [9.787, 8.573, 5.262], [11.424, 5.609, 3.526], [12.555, 1.766, 13.627], [12.197, 5.085, 14.349], [1.919, 1.34, 7.978], [5.29, 0.885, 7.185], [0.393, 1.036, 5.081], [5.76, 8.303, 0.118], [0.456, 14.016, 12.503], [7.843, 10.7, 12.376], [0.972, 3.987, 1.187], [3.331, 1.957, 3.849], [5.179, 7.565, 3.59], [3.405, 4.322, 7.882], [2.234, 5.348, 4.519], [13.76, 3.897, 6.635], [13.11, 13.751, 5.499], [0.509, 7.843, 8.101], [14.264, 7.489, 2.328], [13.798, 9.681, 7.221], [10.637, 0.463, 2.505], [3.855, 9.584, 6.402], [11.798, 8.807, 13.843], [11.626, 12.353, 13.885], [4.225, 6.517, 7.41], [6.666, 10.696, 4.469], [10.059, 3.516, 10.918], [14.275, 14.169, 1.913], [7.445, 0.675, 10.162]]}}, "run_times": ["melt and quench on a learned NEP in LAMMPS, and an anneal on PET-MAD-S 1.6, 6 runs (97 to 102 atoms): 894 to 987 s each on 4 vCPUs (AMD EPYC).", "r²SCAN+rVV10 relaxation in VASP, 6 runs (97 to 102 atoms): 363 to 1,279 s each on 16 vCPUs (AMD EPYC, Intel Xeon).", "r²SCAN response to a field in VASP, 2 runs (97 to 102 atoms): 3,907 to 4,319 s each on 16 vCPUs (AMD EPYC).", "r²SCAN+rVV10 force constants in VASP, 2 runs (97 to 102 atoms): 488 to 1,680 s each on 16 vCPUs (AMD EPYC).", "r²SCAN+rVV10 elastic constants in VASP, 6 runs (97 to 102 atoms): 1,107 to 1,842 s each on 16 vCPUs (AMD EPYC).", "HSE06 levels in VASP, 4 runs (97 to 102 atoms): 284 to 1,040 s each on 16 vCPUs (AMD EPYC).", "r²SCAN optical spectrum in VASP, 4 runs (97 to 102 atoms): 727 to 1,242 s each on 16 vCPUs (AMD EPYC).", "r²SCAN response to a field in VASP, with no result, 2 runs: 124 to 136 s each on 16 vCPUs (AMD EPYC)."]}